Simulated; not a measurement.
{"series": "Permittivity and gap: anatase TiO₂ with n times 1 Dy for Ti and 1 F for O, in the lowest arrangement found, stress-free", "what_changes": "the share", "about": "These values are gathered from the members' own records, and the series may have further members that aren't given here. A pair of members is compared in the methods that have both. The methods disagree on it if two put it in opposite orders, each by more than any stated margin, and it's otherwise too close to tell if one is within that margin. Signs are counted likewise. A percentage is null where the mean size is within the margin. Agreement between methods doesn't show that they're right.", "quantities": [{"quantity": "1000 over the mean static permittivity", "methods_and_checks": [{"for": ["n = 0"], "about": "DFT in VASP at 0 K, in small ordered cells, from structures that the learned potential PET-MAD proposed. Each functional has its own relaxations. A ferroelectric cell's permittivity is that of one frozen domain. So a dopant or strain that makes it more polar can lower it here, and yet raise it at room temperature, by bringing the Curie point nearer. No such permittivity has a check against measurements. Of the checks against measurements that bear on such cells, r²SCAN+rVV10 passed 1 and missed 2, as the members' records say."}, {"for": ["n = 1 in 16 formula units, Ti₁₅DyO₃₁F", "n = 1 in 8 formula units, Ti₇DyO₁₅F"], "about": "DFT in VASP at 0 K, in small ordered cells, from structures that the learned potential PET-MAD proposed. Each functional has its own relaxations. A ferroelectric cell's permittivity is that of one frozen domain. So a dopant or strain that makes it more polar can lower it here, and yet raise it at room temperature, by bringing the Curie point nearer. No such permittivity has a check against measurements. Of the checks against measurements that bear on such cells, r²SCAN+rVV10 passed 1 and missed 3, as the members' records say. It missed the check of changes with doping and alloying. A doped cell is one arrangement in one shape of cell, either of which can decide the sign of a change."}], "members": [{"member": "n = 0", "r²SCAN+rVV10": 21.0, "PBEsol": 19.3}, {"member": "n = 1 in 16 formula units, Ti₁₅DyO₃₁F", "note": "By formal charges, its ions' shifts give a polarisation in µC/cm² of 2.2 in r²SCAN+rVV10, 2.3 in PBEsol and 2.3 in the LDA. Its own record lists a doubt.", "r²SCAN+rVV10": 21.1, "PBEsol": 19.7}, {"member": "n = 1 in 8 formula units, Ti₇DyO₁₅F", "note": "By formal charges, its ions' shifts give a polarisation in µC/cm² of 5.1 in r²SCAN+rVV10, 5.2 in PBEsol and 5.8 in the LDA. Its own record lists a doubt.", "r²SCAN+rVV10": 11.8, "PBEsol": 8.3}], "agreement": {"margin": 0.4, "all methods": {"on_each_member's_sign": {"agree": 3, "disagree": 0}, "on_each_pair's_order": {"agree": 1, "disagree": 1, "too_close_to_tell": 1}}, "PBEsol against r²SCAN+rVV10": {"on_each_member's_sign": {"agree": 3, "disagree": 0}, "on_each_pair's_order": {"agree": 2, "disagree": 0, "too_close_to_tell": 1}, "mean_difference": -2.2, "mean_absolute_difference_as_percent_of_the_mean_size": 12.2, "mean_absolute_difference_in_changes_between_members_as_percent_of_their_mean_size": 22.6}}}, {"quantity": "the permittivity between fields of ±1 MV/cm along the most polarisable axis", "methods_and_checks": [{"for": ["n = 0"], "about": "DFT in VASP at 0 K, in small ordered cells, from structures that the learned potential PET-MAD proposed. Each functional has its own relaxations. Of the checks against measurements that bear on such cells, r²SCAN+rVV10 passed none and missed 1, as the members' records say."}, {"for": ["n = 1 in 16 formula units, Ti₁₅DyO₃₁F", "n = 1 in 8 formula units, Ti₇DyO₁₅F"], "about": "DFT in VASP at 0 K, in small ordered cells, from structures that the learned potential PET-MAD proposed. Each functional has its own relaxations. Of the checks against measurements that bear on such cells, r²SCAN+rVV10 passed none and missed 1, as the members' records say. A doped cell is one arrangement in one shape of cell, either of which can decide the sign of a change."}], "members": [{"member": "n = 0", "r²SCAN+rVV10": 57.3, "PBEsol": 62.6}, {"member": "n = 1 in 16 formula units, Ti₁₅DyO₃₁F", "note": "The field switches it in r²SCAN+rVV10 and PBEsol. Its own record lists a doubt.", "r²SCAN+rVV10": 88.9, "PBEsol": 96.7}, {"member": "n = 1 in 8 formula units, Ti₇DyO₁₅F", "note": "Its own record lists a doubt.", "r²SCAN+rVV10": 113.0, "PBEsol": 120.0}], "agreement": {"margin": 2.3, "all methods": {"on_each_member's_sign": {"agree": 3, "disagree": 0}, "on_each_pair's_order": {"agree": 2, "disagree": 0, "too_close_to_tell": 1}}, "PBEsol against r²SCAN+rVV10": {"on_each_member's_sign": {"agree": 3, "disagree": 0}, "on_each_pair's_order": {"agree": 3, "disagree": 0}, "mean_difference": 6.7, "mean_absolute_difference_as_percent_of_the_mean_size": 7.8, "mean_absolute_difference_in_changes_between_members_as_percent_of_their_mean_size": 4.5}}}, {"quantity": "the gap, in eV", "methods_and_checks": [{"for": ["n = 0"], "about": "DFT in VASP at 0 K, in small ordered cells, from structures that the learned potential PET-MAD proposed. Each functional has its own relaxations, but for the hybrids and any G₀W₀, which are on the r²SCAN+rVV10 structures. Of the checks against measurements that bear on such cells, HSE06 passed 1 and missed none, as the members' records say."}, {"for": ["n = 1 in 16 formula units, Ti₁₅DyO₃₁F", "n = 1 in 8 formula units, Ti₇DyO₁₅F"], "about": "DFT in VASP at 0 K, in small ordered cells, from structures that the learned potential PET-MAD proposed. Each functional has its own relaxations, but for the hybrids and any G₀W₀, which are on the r²SCAN+rVV10 structures. Of the checks against measurements that bear on such cells, HSE06 passed 1 and missed none, as the members' records say. A doped cell is one arrangement in one shape of cell, either of which can decide the sign of a change."}], "members": [{"member": "n = 0", "r²SCAN+rVV10": 2.55, "PBEsol": 2.14, "HSE06": 3.69, "dielectric-dependent hybrid": 3.5, "G₀W₀": 3.91}, {"member": "n = 1 in 16 formula units, Ti₁₅DyO₃₁F", "note": "Its own record lists a doubt.", "r²SCAN+rVV10": 2.55, "PBEsol": 2.16, "HSE06": 3.71, "dielectric-dependent hybrid": 3.61}, {"member": "n = 1 in 8 formula units, Ti₇DyO₁₅F", "note": "Its own record lists a doubt.", "r²SCAN+rVV10": 2.51, "PBEsol": 2.12, "HSE06": 3.66, "dielectric-dependent hybrid": 3.66}], "agreement": {"margin": 0.02, "all methods": {"on_each_member's_sign": {"agree": 3, "disagree": 0}, "on_each_pair's_order": {"agree": 0, "disagree": 2, "too_close_to_tell": 1}}, "PBEsol against r²SCAN+rVV10": {"on_each_member's_sign": {"agree": 3, "disagree": 0}, "on_each_pair's_order": {"agree": 1, "disagree": 0, "too_close_to_tell": 2}, "mean_difference": -0.397, "mean_absolute_difference_as_percent_of_the_mean_size": 15.6, "mean_absolute_difference_in_changes_between_members_as_percent_of_their_mean_size": 50.0}, "HSE06 against r²SCAN+rVV10": {"on_each_member's_sign": {"agree": 3, "disagree": 0}, "on_each_pair's_order": {"agree": 2, "disagree": 0, "too_close_to_tell": 1}, "mean_difference": 1.15, "mean_absolute_difference_as_percent_of_the_mean_size": 45.3, "mean_absolute_difference_in_changes_between_members_as_percent_of_their_mean_size": 50.0}, "dielectric-dependent hybrid against r²SCAN+rVV10": {"on_each_member's_sign": {"agree": 3, "disagree": 0}, "on_each_pair's_order": {"agree": 0, "disagree": 2, "too_close_to_tell": 1}, "mean_difference": 1.05, "mean_absolute_difference_as_percent_of_the_mean_size": 41.5, "mean_absolute_difference_in_changes_between_members_as_percent_of_their_mean_size": 500.0}}}]}